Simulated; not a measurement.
{"formula": "Na14Mg2O9", "space_group": "P-3", "property": "spin–orbit splittings at the band edges", "method": {"name": "r²SCAN with spin–orbit coupling", "program": "dft", "known_error": "In our tests on 11 semiconductors with no atom heavier than tellurium, r²SCAN's split-off energies were typically 5% under the measured ones (in Carrier and Wei, arXiv:cond-mat/0403409), while its gaps are usually too narrow, and its spin splittings have had only one test against measurement (Sakano et al., arXiv:1205.3005)."}, "notes": ["The bands, and so the gap, were made self-consistent with spin–orbit coupling, with no atom moved.", "The crystal has an inversion, which with time reversal keeps every level twofold, so no band's spins are split.", "The remaining notes are on the crystal's structure and ground state.", "The gap in r²SCAN is typically 20 to 30% too narrow, by our tests."], "values": {"r²SCAN_gap_without_the_coupling_eV": 2.55, "r²SCAN_gap_with_the_coupling_eV": 2.54, "valence_top_at": "A", "conduction_bottom_at": "Γ", "valence_spin_splitting_meV": 0, "valence_spin_splitting_coefficient_α_eV_Å": 0, "conduction_spin_splitting_meV": 0, "conduction_spin_splitting_coefficient_α_eV_Å": 0}, "structure": {"cell": {"a": 6.566, "c": 9.259}, "sites": [["Na", "2c", 0, 0, 0.2517], ["Na", "6g", 0.0412, 0.3614, 0.0908], ["Na", "6g", 0.0696, 0.6927, 0.4088], ["Mg", "2d", "1/3", "2/3", 0.7377], ["O", "1a", 0, 0, 0], ["O", "2d", "1/3", "2/3", 0.9542], ["O", "6g", 0.0607, 0.6954, 0.6642]], "relaxed_in": "r²SCAN", "starting_structure": "a calculated one from the Alexandria database"}, "ground_state": {"method": "r²SCAN", "program": "dft", "energy_above_hull_meV_per_atom": 3, "magnetic_order": "none"}, "notes_on_the_results": {"notes": ["Without the coupling, neither edge is a threefold level that lies clear of the other bands, so no split-off energy is given."]}, "run_times": {"this_property": ["r²SCAN+SOC single point with band energies (25 atoms, 24 k-points, with a search for the band edges over many further k-points): 16 s on 16 vCPUs (AMD EPYC)."]}}